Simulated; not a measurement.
{"formula": "MgV2O6", "space_group": "C2/m", "property": "a structure, formation energy and energy above competing phases from up to four learned potentials", "method": {"name": "a look by learned potentials, starting from the crystal as relaxed in r²SCAN", "program": "UPET 0.3.1; MACE 0.3.16; ASE 3.30", "run_in": "the learned potential PET-OMATPES", "as_run": ["Learned potentials relaxed the crystal again, with its symmetry kept, so the structure and all values here come from their relaxations and not from DFT's. They give no moments and no gap. This is PET-OMATPES's structure."], "in_general": "Up to four learned potentials, and not DFT, relax the crystal, its elements and its likeliest competing phases: PET-MAD 1.6 and PET-OMATPES, which learned r²SCAN, and PET-OMat and MACE-MPA-0, which learned PBE. The first that suits it gives the values. None has dispersion or tells magnetic orders apart. For nine in ten dense, nonmagnetic crystals, volume was within 1% of r²SCAN's, and energy above competing phases within 25 meV per atom. ASE relaxes each structure, and our own scripts compare their energies. A gas is taken as a solid, with a fixed correction to r²SCAN's gas in the potentials that learned that functional."}, "notes": ["potential | learned from | space group | volume (Å³ per atom) | formation energy (eV per atom) | height above the lowest mixture (meV per atom) | height above the formula's lowest other listed structure (meV per atom)", "Fixed settings of the potentials' relaxations of a crystal and its competing phases, unless a run says otherwise: BFGS moves the atoms and the cell together, in steps of up to 0.15 Å, until the forces are under 0.003 eV/Å or ten energies in a row lie within 0.04 meV per atom. It stops after 300 steps, or fewer in a cell of over 20 atoms, and has then settled only if its energy moved by under 2 meV per atom in the last fifth of those steps."], "caution": "Some of these results are doubtful; see the notes after them.", "structure": {"cell": {"a": 9.327, "b": 3.439, "c": 6.784, "beta": 111.58}, "sites": [["Mg", "2a", 0, 0, 0], ["V", "4i", 0.1952, 0, 0.6596], ["O", "4i", 0.0416, 0, 0.7267], ["O", "4i", 0.3085, 0, 0.4364], ["O", "4i", 0.3488, 0, 0.8853]], "relaxed_in": "r²SCAN", "starting_structure": "a measured one from the Crystallography Open Database"}, "values": {"volume_in_a_learned_potential_at_its_own_relaxed_structure_in_Å³_per_atom": 12.95, "formation_energy_in_a_learned_potential_at_its_own_relaxed_structures_in_eV_per_atom": -2.594, "energy_above_competing_phases_in_a_learned_potential_at_its_own_relaxed_structures_in_meV_per_atom": 14}, "notes_on_the_results": {"notes": ["Learned potentials relaxed the crystal again, with its symmetry kept, so the structure and all values here come from their relaxations and not from DFT's. They give no moments and no gap. This is PET-OMATPES's structure.", "Relaxed MgV₂O₆: space group C2/m, 9 atoms in the primitive cell, 12.95 Å³ per atom, 3.17 g/cm³", "{\"group\": \"C2/m\", \"cell\": {\"a\": 9.708, \"b\": 3.447, \"c\": 7.035, \"beta\": 98.05}, \"sites\": [[\"Mg\", \"2a\", 0, 0, 0], [\"V\", \"4i\", 0.254, 0, 0.6904], [\"O\", \"4i\", 0.1024, 0, 0.768], [\"O\", \"4i\", 0.2168, 0, 0.3928], [\"O\", \"4i\", 0.3789, 0, 0.8839]]}", "Neighbours: Mg has 6 O (2 at 2.03 and 4 at 2.18 Å) [MgO₆ octahedron, angles 75 to 105°]. V has 5 O at 1.64 to 2.07 Å [distorted VO₅ square pyramid]. O1 has 1 V at 1.64 Å and 1 Mg at 2.03 Å. O2 has 3 V (2 at 1.85 and 1 at 2.07 Å). O3 has 1 V at 1.69 Å and 2 Mg at 2.18 Å. The shortest V–V distance is 3.18 Å, Mg–Mg 3.45 Å and Mg–V 3.46 Å.", "PET-OMATPES | r²SCAN | C2/m | 12.95 | −2.594 | 8 | 14", "PET-OMat | PBE | C2/m | 13.89 | not given | not given | 13", "MACE-MPA-0 | PBE | C2/m | 14.26 | not given | not given | 7", "Each potential's energies are on its own scale. It relaxed the elements too, and the listed phases that were likeliest to compete: 11 compounds of other formulas and 2 other structures of this formula. In PET-OMATPES the energy above these competing phases is 14 meV per atom, which is the height above the lowest other listed structure.", "PET-MAD is left out, since it learned from calculations without spin. PET-OMat and MACE-MPA-0 learned the oxides and fluorides of V with a Hubbard U and the metal without, so those energies can't be compared. Given the above, the following numbers count as no result, and can be far off. PET-MAD gave a volume of 11.18 Å³ per atom, a formation energy of −2.661 eV per atom, a height of 5 meV per atom above the lowest mixture and a height of 21 meV per atom above the formula's lowest other listed structure. PET-OMat gave a formation energy of −1.685 eV per atom and a height of −1 meV per atom above the lowest mixture. MACE-MPA-0 gave a formation energy of −1.630 eV per atom and a height of −10 meV per atom above the lowest mixture.", "In PET-OMATPES and PET-MAD, the lowest mixture is 61% Mg₂V₂O₇ (from the Materials Project, space group P2_1/c) and 39% V₂O₅ (from our own calculations, space group P4/n), by atoms. In PET-OMat, it is 61% Mg₂V₂O₇ (from the Materials Project, space group P-1) and 39% V₂O₅ (from our own calculations, space group P4/n), by atoms. In MACE-MPA-0, it is 61% Mg₂V₂O₇ (from the Materials Project, space group P-1) and 39% V₂O₅ (from our own calculations, space group P4/nmm, relaxed from P4/n), by atoms. In each potential, the formula's lowest other listed structure is MgV₂O₆ (structure by analogy, space group C2/c).", "Relaxing the crystal took 34 steps in PET-OMATPES (from PET-OMat's result), 49 steps in PET-OMat and 47 steps in MACE-MPA-0."]}, "run_times": {"this_calculation": ["The learned potentials MACE-MPA-0, PET-MAD, PET-OMat and PET-OMATPES, relaxation in each, 20 runs: from 19 s (1 atom) to 80 s (9 atoms) on 4 vCPUs (AMD EPYC), summing to 16 min."]}}